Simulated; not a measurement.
{"formula": "BaGdCl5", "space_group": "C2/c", "property": "magnetic ordering temperature, exchange couplings and magnons", "method": {"name": "r²SCAN+rVV10 fit to collinear orders' energies, with a classical Monte Carlo", "program": "The DFT code and UppASD 6.0.2", "known_error": "Our tests had too few crystals with such spins to give its error."}, "notes": ["These values belong to the calculated collinear order, which may well not be the real one, and another order would have others.", "The couplings are from the energies of collinear orders, with the relaxed crystal held. 15 runs were made, in cells of up to 28 atoms. The k-meshes have 12 to 36 points.", "The model leaves out anisotropy, which can hold a collinear order against a small gain.", "The Curie–Weiss temperature is much rougher than an ordering temperature, and can have the wrong sign where couplings compete.", "A coupling's neighbours are the number of such pairs that an atom of its first site has, on average.", "With the same couplings, quantum spins S would have mean-field and Curie–Weiss temperatures (S + 1)/S times as large as these classical ones.", "The model leaves out the spins' dipolar energy, which matters where they order at a few kelvin.", "The remaining notes are on the crystal's structure and ground state.", "The gap of a halide in r²SCAN+rVV10 is typically 25 to 35% too narrow, by our tests.", "r²SCAN+rVV10 can choose the wrong magnetic order, or give one to a crystal that really has none."], "caution": "Some of these results are doubtful; see the notes after them.", "structure": {"cell": {"a": 5.503, "b": 19.169, "c": 6.802, "beta": 92.89}, "sites": [["Ba", "4e", 0, 0.1721, 0.25], ["Gd", "4e", 0, 0.4224, 0.25], ["Cl", "4e", 0, 0.8711, 0.25], ["Cl", "8f", 0.0074, 0.3108, 0.9959], ["Cl", "8f", 0.2453, 0.4678, 0.598]], "relaxed_in": "r²SCAN+rVV10", "starting_structure": "a calculated one from the Materials Project"}, "values": {"curie_temperature_K": null, "mean_field_temperature_K": null, "curie_weiss_temperature_K": 1.3, "model_keeps_the_order": false, "magnon_bandwidth_meV": null, "mean_spins_with_what_they_induce_μB": {"Gd": 7.0}, "chief_couplings": [{"pair": "Gd–Gd", "distance_Å": 4.52, "neighbours": 2, "J_meV": 0.22}, {"pair": "Gd–Gd", "distance_Å": 5.5, "neighbours": 2, "J_meV": -0.06}, {"pair": "Gd–Gd", "distance_Å": 6.99, "neighbours": 2, "J_meV": 0.0}, {"pair": "Gd–Gd", "distance_Å": 7.87, "neighbours": 2, "J_meV": 0.0}, {"pair": "Gd–Gd", "distance_Å": 7.99, "neighbours": 2, "J_meV": 0.0}, {"pair": "Gd–Gd", "distance_Å": 8.53, "neighbours": 2, "J_meV": 0.0}]}, "ground_state": {"method": "r²SCAN+rVV10", "program": "dft", "energy_above_hull_meV_per_atom": 0, "magnetic_order": "ferromagnetic", "kind_of_order_is_decided_in_this_method": false}, "notes_on_the_results": {"notes": ["They are fitted to E = −Σ J e·e over pairs of unit vectors, so a positive J favours parallel spins. There are 7 couplings, out to 8.5 Å, which take in those of longer bonds. Of the couplings, 1 is too small to tell from none, and taken as none. The fit has no separate term for one bond within that reach. The fit misses the energies by 0.00 meV per spin, where those energies span 0.57 meV per spin. One of the orders lies 0.11 meV per spin below the calculated order.", "All of one atom's couplings add up to: Gd +0.34 meV.", "Cooled in UppASD, the model ends in a spiral or canted state, 0.11 meV per spin below this order. That gain is 40.4% of the cooled state's energy. In that state the Gd–Gd pairs at 5.50 Å that are parallel in this order have a mean cosine of −1.00, and the Gd–Gd pairs at 8.53 Å that are parallel in this order have a mean cosine of −1.00.", "In a classical Monte Carlo (UppASD) the cooled state orders at 0.82 K, against 2.2 K in mean field. Since that state isn't the collinear order that was calculated, neither of its temperatures is given as a value. In one direction its order has next to no stiffness, since its layers or chains are hardly coupled or since couplings cancel, and a lone layer or chain of such spins never quite orders. So the Monte Carlo's figure is only an estimate: the temperature at which the order spreads across the finite sample that was simulated, or across one of its layers. Whether and where the real crystal orders would depend on its anisotropy and on quantum fluctuations, which are left out.", "The remaining notes are on the crystal's structure and ground state.", "The magnetic order is undecided, since the lowest states are too close to rank with confidence."]}, "run_times": {"this_property": ["r²SCAN+rVV10 single point, 15 runs (spin-polarised): from 10 s (14 atoms, 36 k-points) to 73 s (28 atoms, 16 k-points) on 16 vCPUs, summing to 4.9 min.", "UppASD, classical Heisenberg Monte Carlo temperature scan with the model's ground state (2 spins and 12 couplings per cell, supercells of some thousands of spins): 1.7 min on 16 vCPUs (AMD EPYC).", "Together these used 1.8 vCPU-hours."]}}